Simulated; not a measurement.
{"formula": "Li2CdSb", "space_group": "Fm-3m", "property": "plasma frequency and Fermi velocity", "method": {"name": "r²SCAN", "program": "The DFT code and BoltzTraP2 26.3.1", "known_error": "In our tests on 28 metals, its plasma frequencies missed the measured ones by 13% in the median and were mostly too high, most of all in the magnets Fe and FeSn, at 1.7 and 2.6 times the measured."}, "notes": ["BoltzTraP2 interpolated the bands from 220 irreducible k-points. The sums over the Fermi surface are at 300 K, without spin–orbit coupling. The plasma frequency is Drude's, unscreened. All electrons are taken to have one mean free path λ, which isn't calculated. Correlations that make electrons heavier are left out."], "structure": {"cell": {"a": 6.766}, "sites": [["Li", "8c", 0.25, 0.25, 0.25], ["Cd", "4a", 0, 0, 0], ["Sb", "4b", 0.5, 0.5, 0.5]], "relaxed_in": "r²SCAN", "starting_structure": "a calculated one from the Materials Project"}, "values": {"plasma_frequency_eV": 6.4, "rms_fermi_velocity_1e5_m_per_s": 11.6, "resistivity_times_mean_free_path_1e-16_ohm_m2": 14.1}, "ground_state": {"method": "r²SCAN", "program": "dft", "energy_above_hull_meV_per_atom": 112, "magnetic_order": "none"}, "notes_on_the_results": {"notes": ["On their own k-mesh, these sums have 0.23 states per eV and atom at the Fermi level."]}, "run_times": {"this_property": ["r²SCAN single point with band energies, 5 runs (4 atoms, 8×8×8 k-mesh): from 7 s (bands at 45 k-points) to 12 s (bands at 320 k-points) on 4 vCPUs (AMD EPYC), summing to 44 s.", "BoltzTraP2, band interpolation and Boltzmann transport, 3 runs (4 atoms, 1 band): from 7 s (45 irreducible k-points) to 9 s (220 irreducible k-points) on 4 vCPUs (AMD EPYC), summing to 23 s.", "Together these used 4.5 vCPU-minutes."]}}